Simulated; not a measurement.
{"formula": "YCu2AlSi", "space_group": "I4mm", "property": "relaxed structure and formation energy", "method": {"name": "r²SCAN", "program": "dft", "known_error": "On alloys and other crystals with few anions or none in our tests, it missed measured formation enthalpies by 0.05 eV per atom and volumes by 1.5% on average. Its competing phases and elements may have used any of our builds. Put on one zero, their energies agreed within 0.13 meV per atom in nine of ten, but about one magnetic run in fifty ended in another state."}, "notes": ["A learned potential took the relaxation's first steps, and DFT finished it. No distortion of lower symmetry was looked for, except any that an order of spins or orbitals brings, so the crystal may be unstable against one.", "The hull is built from a list of measured and predicted phases of these elements, in the same method. Most of those were relaxed by a learned potential and then loosely by DFT, which in a few left the potential's cell as it was.", "In our tests the cohesive energies of 22 transition metals missed by 0.4 eV per atom on average, and a compound carries its elements' errors in proportion.", "The states at the Fermi level are averaged over about 0.1 eV.", "The formation energy is relative to hcp Y (ferromagnetic in r²SCAN, unlike the real metal; the moments lower that metal by about 40 meV per Y atom), fcc Cu, fcc Al and diamond Si.", "Our list of phases has no other structure of this formula, so none was compared."], "values": {"formation_energy_eV_per_atom": -0.527, "energy_above_hull_meV_per_atom": 53, "cohesive_energy_eV_per_atom": 4.56, "band_gap_eV": 0.0, "states_at_fermi_level_per_eV_per_atom": 0.3, "unenhanced_sommerfeld_coefficient_mJ_per_K2_per_mol_of_atoms": 0.71, "density_g_per_cm3": 5.49, "volume_Å3_per_atom": 16.39, "magnetic_order": "none", "dimensions_of_bonding": 3, "is_polar": true, "nearest_neighbours_Å": {"Cu–Si": 2.36, "Cu–Al": 2.42, "Y–Si": 3.1}, "neighbours": {"Y": "4 Si at 3.10 Å, 4 Al at 3.13 Å and 8 Cu (4 at 3.15 and 4 at 3.29 Å)", "Cu": "2 Si at 2.36 Å, 2 Al at 2.42 Å, 4 Cu at 2.86 Å and 4 Y (2 at 3.15 and 2 at 3.29 Å)", "Al": "4 Cu at 2.42 Å, 1 Si at 2.46 Å and 4 Y at 3.13 Å", "Si": "4 Cu at 2.36 Å, 1 Al at 2.46 Å and 4 Y at 3.10 Å"}, "lowest_mixture_of_other_formulas": [{"formula": "YCu6Al5", "space_group": "Fddd", "share_of_atoms": 0.48, "formation_energy_eV_per_atom": -0.411, "structure_is_by_analogy": true}, {"formula": "YCuSi", "space_group": "P6_3/mmc", "share_of_atoms": 0.24, "formation_energy_eV_per_atom": -0.736, "structure_is_from": "the Materials Project"}, {"formula": "Y3Cu2Si4", "space_group": "C2/m", "share_of_atoms": 0.18, "formation_energy_eV_per_atom": -0.794, "structure_is_from": "Alexandria"}, {"formula": "YCu2Si2", "space_group": "I4/mmm", "share_of_atoms": 0.1, "formation_energy_eV_per_atom": -0.632, "structure_is_from": "the Materials Project"}], "energy_above_that_mixture_meV_per_atom": 53}, "structure": {"cell": {"a": 4.043, "c": 10.025}, "sites": [["Y", "2a", 0, 0, 0], ["Cu", "4b", 0, 0.5, 0.2408], ["Al", "2a", 0, 0, 0.374], ["Si", "2a", 0, 0, 0.6196]], "relaxed_in": "r²SCAN", "before_relaxation": {"source": "a calculated one from the Open Quantum Materials Database", "space_group": "I4mm", "cell": {"a": 4.035, "c": 10.081}, "sites": [["Y", "2a", 0, 0, 0], ["Cu", "4b", 0, 0.5, 0.2408], ["Al", "2a", 0, 0, 0.3756], ["Si", "2a", 0, 0, 0.618]]}}, "notes_on_the_results": {"notes": ["No lower state came from starting with parallel or opposed spins."]}, "run_times": {"relaxation_and_ground_state": ["The learned potential PET-MAD, first guess at the structure, which DFT may not use (5 atoms): 12 s on 4 vCPUs (AMD EPYC).", "r²SCAN single point, 10 runs: from 6 s (5 atoms, 400 k-points, spin-polarised, light settings) to 19 s (10 atoms, 200 k-points, spin-polarised, light settings) on 4 vCPUs (AMD EPYC), summing to 97 s.", "r²SCAN single point (10 atoms, 288 k-points, spin-polarised, light settings): 15 s on 16 vCPUs (AMD EPYC).", "r²SCAN relaxation, 2 runs (5 atoms, 5 steps): 10 s (512 k-points) and 12 s (1,125 k-points) on 4 vCPUs (AMD EPYC).", "r²SCAN single point with band energies (5 atoms, 512 k-points, bands at 284 k-points): 19 s on 4 vCPUs (AMD EPYC).", "Together these used 14 vCPU-minutes."]}}